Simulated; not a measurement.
{"material": "A free film of monoclinic (P2₁/c) HfO2 with (110) faces, 10 layers of cations thick, at its crystal's own lattice, bare", "series": ["A free film of monoclinic (P2₁/c) HfO2 with (110) faces, at its crystal's own lattice, bare. What changes is the thickness.", "A free film of HfO2 with faces that come from the fluorite cube's {110}, 10 layers of cations thick, at its crystal's own lattice, bare. What changes is the phase and its face.", "A free film of a compound in the phase monoclinic (P2₁/c) with (110) faces, 10 layers of cations thick, at its crystal's own lattice, bare. What changes is the compound."], "method": "Plane-wave PAW DFT in VASP 6.6.1, with static nuclei and a 600 eV cutoff, on a neutral periodic film of Hf20O40 with 14 Å of vacuum and a dipole correction. It was cut from the crystal's r²SCAN+rVV10 structure (indexed on a cell of 5.087, 5.183 and 5.249 Å at 90.0°, 99.3° and 90.0°), with a face of 5.249 × 7.262 Å at 96.5°. Energies are on a 2×1 k-mesh that is shifted off Γ. Levels are on a 2×2 one with Γ, which can miss a band's edge, and so are HSE06's energies, as differences from r²SCAN+rVV10's. One-shot HSE06 is HSE06's energy and levels on r²SCAN+rVV10's orbitals, without self-consistency. There is no vibrational energy, substrate or electrode. The learned potential PET-MAD, with an electrostatic term of ours, relaxed 408 arrangements of a face on 2 cuts of the crystal, with the inside held, and then 21 whole films. It also relaxed 1 start made from the forms that like films take at another thickness or strain, in a smaller cell or in a like compound. With steps from PET-MAD, r²SCAN+rVV10 relaxed 1 structure. No larger cell was searched, and no other phase unless this film or a like one fell into it. Every atom was free, with no symmetry. The other functionals' values are single points on that structure and on its crystal's. By our own marks, a film keeps its phase if at most a twentieth of its middle layers' bonds break, as few are new, and as vectors they lie within 0.42 Å of the crystal's on average. A bond that moves by over 1.2 Å counts as broken.", "known_errors": ["r²SCAN+rVV10's bare surface energies, as means over Wulff shapes, against 17 measured on oxides, nearly all by calorimetry on powders: 28% off on average (our mark is 25%), and 7 are too large in size; the changes between them are 79% off (mark 50%), and 37 of 49 go the right way. This missed our marks. The measurements disagree too: monoclinic ZrO2 has 3.45 J/m² by its heat of solution (Radha et al., 2009), and 1.93 by that of adsorbing water (Drazin and Castro, 2015).", "r²SCAN+rVV10's shifts of the outer atoms, against 18 from diffraction on TiO2, Al2O3, MgO and ZnO: 64% off on average (our mark is 40%), and 12 are too large in size; 16 of 18 have the right sign. This missed our marks.", "The crystals' ionisation energies in HSE06, one-shot or self-consistent, against 9 from photoemission on oxides and GaN: 7% off on average (our mark is 10%), and 3 are too large in size; the changes between them are 71% off (mark 50%), and 24 of 27 go the right way. This missed our marks.", "A search with twice the effort, from another seed, found a lower form, by over 0.02 J/m², in 0 of 40 bare films that keep their phase. The largest gain was 0.00 J/m², or 0% of their mean surface energy.", "The records give the forms so found, but a film with no such start may have missed as much.", "In PBEsol, Quantum ESPRESSO's energies for each area differ from VASP's by 1.1% on average, in 82 of our bare films.", "On average over the 348 of our bare HfO2 films that had both, one-shot HSE06 differs from self-consistent HSE06 by 0.3% in the energy for each area, +0.05 eV (+0.6%) in the ionisation energy and +0.13 eV (+2.5%) in the gap.", "Another code, our DFT code, with its own PAW files, puts the polar, antipolar and tetragonal crystals' r²SCAN+rVV10 energies over the monoclinic's within 2.1 meV per cation of VASP's, and within 3.5%."], "thickness_at_the_crystal's_density_nm": 1.8, "r²SCAN+rVV10_phase": "Of the 84 bonds that its middle has as cut, it has broken 0, and it has made 0 new. As vectors they lie 0.05 Å from the crystal's. The coordination there is 6.8. So it keeps its phase.", "energies": {"about": "The film's energy over that of its crystal, for the area of its two faces, so it's their mean.", "surface_energy_J_per_m2": {"r²SCAN+rVV10": 1.904, "r²SCAN": 1.666, "PBEsol": 1.532, "LDA": 1.721, "one-shot HSE06": 1.519, "spread_as_percent_of_the_main_value": 20}, "the_compound's_usual_phase": "monoclinic (P2₁/c)", "the_film's_energy_over_that_phase's_crystal_meV_per_cation": {"r²SCAN+rVV10": 450.1, "r²SCAN": 393.7, "PBEsol": 362.2, "LDA": 406.8, "one-shot HSE06": 359.0}}, "r²SCAN+rVV10_stress": {"about": "The film's stress beyond its crystal's, as the mean of its two faces. It's positive where a face would shrink, and x is along the cell's first axis.", "surface_stress_N_per_m": {"xx": -2.34, "yy": 1.64, "xy": 0.23}}, "levels_eV": {"the_top's_vacuum_over_the_bottom's": {"r²SCAN+rVV10": 0.0, "r²SCAN": 0.0, "PBEsol": 0.0, "LDA": 0.0}, "about_the_edges": "Against the vacuum beside each face. The film's own edges are its last filled and first empty levels, wherever in the film they lie. The crystal's edges are those of the bulk, placed by the mean potential at the middle layers' cations, so they leave out surface states and confinement.", "the_film's_own_edges": {"r²SCAN+rVV10": {"top": {"ionisation_energy": 6.09, "electron_affinity": 1.77}, "bottom": {"ionisation_energy": 6.09, "electron_affinity": 1.77}, "gap": 4.31}, "one-shot HSE06": {"top": {"ionisation_energy": 6.83, "electron_affinity": 1.51}, "bottom": {"ionisation_energy": 6.83, "electron_affinity": 1.51}, "gap": 5.32}}, "the_crystal's_edges": {"r²SCAN+rVV10": {"top": {"ionisation_energy": 6.21, "electron_affinity": 1.65}, "bottom": {"ionisation_energy": 6.21, "electron_affinity": 1.65}, "gap": 4.56}, "one-shot HSE06": {"top": {"ionisation_energy": 6.94, "electron_affinity": 1.19}, "bottom": {"ionisation_energy": 6.94, "electron_affinity": 1.19}, "gap": 5.75}}}, "r²SCAN+rVV10_structure": {"about": "Coordinations are Hoppe's effective ones, with their weighted bond lengths. An anion's charge is Bader's, with its hydrogens'. A face's anions are those down to 1.2 Å under its outer layer of cations.", "space_group_within_0.05_A": "P-1", "its_cut_leaves_two_like_faces": true, "the_crystal": {"coordination": 6.8, "bond_A": 2.125, "bader_charge_e": 2.65, "anions": ["4 O on 3 cations at 2.08 Å, -1.30 e", "4 O on 4 cations at 2.19 Å, -1.35 e"]}, "layers_of_cations_from_the_top": {"coordination": [5.3, 6.5, 6.7, 6.7, 6.8, 6.8, 6.7, 6.7, 6.5, 5.3], "bond_A": [2.063, 2.122, 2.117, 2.124, 2.124, 2.124, 2.124, 2.117, 2.122, 2.063], "bader_charge_e": [2.58, 2.63, 2.65, 2.65, 2.65, 2.65, 2.65, 2.65, 2.63, 2.58]}, "spacings_between_them_A": [1.259, 2.25, 1.436, 2.138, 1.477, 2.138, 1.436, 2.25, 1.259], "their_changes_from_the_crystal's_percent": [-16.3, 7.0, -4.5, 1.7, -1.8, 1.7, -4.5, 7.0, -16.3], "each_face's_anions_and_any_foreign_ones_inside": {"top": ["1 O on 2 cations at 1.98 Å, -1.25 e", "4 O on 3 cations at 2.10 Å, -1.31 e"], "bottom": ["1 O on 2 cations at 1.98 Å, -1.25 e", "4 O on 3 cations at 2.10 Å, -1.31 e"]}, "cell_A": [[5.249, 0.0, 0.0], [-0.822, 7.215, 0.0], [0.0, 0.0, 30.5]], "fractional_positions": {"O": "0.2819 0.0003 0.7711; 0.8081 0.0161 0.7690; 0.4103 0.4066 0.7667; 0.9325 0.4961 0.7588; 0.6668 0.7375 0.7232; 0.1806 0.8065 0.7042; 0.8110 0.2255 0.7021; 0.3048 0.2144 0.6984; 0.3863 0.5192 0.6557; 0.8894 0.5326 0.6528; 0.5265 0.9248 0.6501; 0.0403 0.0100 0.6296; 0.7379 0.2482 0.6073; 0.2526 0.3416 0.5864; 0.8974 0.7290 0.5829; 0.3993 0.7365 0.5812; 0.4669 0.0378 0.5370; 0.9690 0.0478 0.5350; 0.6148 0.4345 0.5319; 0.1296 0.5283 0.5102; 0.8188 0.7641 0.4898; 0.3336 0.8579 0.4681; 0.9796 0.2446 0.4651; 0.4817 0.2546 0.4630; 0.5493 0.5558 0.4187; 0.0511 0.5634 0.4171; 0.6960 0.9508 0.4136; 0.2107 0.0441 0.3927; 0.9085 0.2822 0.3704; 0.4224 0.3674 0.3499; 0.0595 0.7596 0.3472; 0.5626 0.7731 0.3443; 0.6441 0.0777 0.3016; 0.1380 0.0665 0.2979; 0.7683 0.4856 0.2958; 0.2821 0.5544 0.2768; 0.0166 0.7958 0.2412; 0.5389 0.8854 0.2333; 0.1410 0.2758 0.2310; 0.6673 0.2916 0.2289", "Hf": "0.9936 0.7831 0.7586; 0.0891 0.2404 0.7544; 0.5296 0.9896 0.7178; 0.6076 0.4578 0.7125; 0.0773 0.2881 0.6447; 0.1713 0.7580 0.6381; 0.6165 0.5007 0.5975; 0.7013 0.9733 0.5912; 0.1626 0.8025 0.5273; 0.2517 0.2752 0.5211; 0.6968 0.0173 0.4789; 0.7860 0.4900 0.4727; 0.2474 0.3190 0.4088; 0.3322 0.7916 0.4025; 0.7775 0.5342 0.3619; 0.8716 0.0042 0.3553; 0.3414 0.8342 0.2875; 0.4195 0.3024 0.2822; 0.8600 0.0515 0.2457; 0.9555 0.5088 0.2414"}}, "run_times": ["a crystal's r²SCAN+rVV10 relaxation in VASP, with steps from PET-MAD (12 atoms): 473 s on 16 vCPUs (AMD EPYC).", "a search of the faces with the learned potential PET-MAD, 3 runs (60 atoms): 98 to 291 s each on 16 vCPUs (Intel Xeon).", "a film's r²SCAN+rVV10 relaxation in VASP, with steps from PET-MAD (60 atoms): 493 s on 16 vCPUs (AMD EPYC).", "relaxations with the learned potential PET-MAD, 2 runs (60 atoms): 20 to 39 s each on 8 vCPUs (AMD EPYC).", "a film's single points in VASP, in r²SCAN+rVV10, r²SCAN, PBEsol and the LDA, with Bader's charges by critic2 (60 atoms): 734 s on 16 vCPUs (Intel Xeon).", "a film's one-shot HSE06 single point in VASP, after one in r²SCAN+rVV10 (60 atoms): 1,031 s on 16 vCPUs (Intel Xeon).", "a crystal's single points in VASP, in r²SCAN+rVV10, r²SCAN, PBEsol and the LDA, with Bader's charges by critic2 (12 atoms): 161 s on 8 vCPUs (AMD EPYC).", "a crystal's one-shot HSE06 single point in VASP, after one in r²SCAN+rVV10, 2 runs (12 atoms): 135 to 168 s each on 8 vCPUs (AMD EPYC).", "a crystal's single points in VASP, in r²SCAN+rVV10, r²SCAN, PBEsol and the LDA, with Bader's charges by critic2 (12 atoms): 176 s on 16 vCPUs (AMD EPYC)."]}